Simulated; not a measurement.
{"formula": "LiP7", "space_group": "I4_1/acd", "property": "effective masses", "method": {"name": "r²SCAN without spin–orbit coupling or phonons, as the bare bands' conductivity masses, averaged over each edge's carriers at 300 K", "program": "The DFT code and BoltzTraP2 26.3.1", "known_error": "In our tests against HSE06 with spin–orbit coupling, r²SCAN's mean masses were 8% off for the electrons of 12 semiconductors and 13% off for the holes of nine, which were mostly too light."}, "notes": ["A carrier's mass is the harmonic mean over directions.", "The distance to the next band is the least at one k-point, among the states within 0.1 eV of the edge.", "Coordinates of k are in the reciprocal axes of the conventional cell.", "The remaining notes are on the crystal's structure and ground state.", "The gap in r²SCAN is typically 20 to 30% too narrow, by our tests."], "values": {"electron_mass_mₑ": 1.7, "electron_masses_by_direction_mₑ": {"in the ab plane": 3.7, "along c": 0.81}, "electron_density_of_states_mass_mₑ": 5.9, "effective_density_of_conduction_states_at_300_K_per_cm3": 3.6e+20, "conduction_bottom_at": "near k = (0.11, 0, 0.53)", "distance_to_the_next_conduction_band_eV": 0.0, "hole_mass_mₑ": 2.6, "hole_masses_by_direction_mₑ": {"in the ab plane": 4.0, "along c": 1.5}, "hole_density_of_states_mass_mₑ": 4.8, "effective_density_of_valence_states_at_300_K_per_cm3": 2.7e+20, "valence_top_at": "near k = (0.29, 0.26, 0)", "distance_to_the_next_valence_band_eV": 0.0}, "structure": {"origin_choice": 2, "cell": {"a": 13.606, "c": 14.808}, "sites": [["Li", "16f", 0.1317, 0.3817, 0.125], ["P", "16e", 0.4608, 0, 0.25], ["P", "32g", 0.0603, 0.0629, 0.3516], ["P", "32g", 0.0772, 0.0791, 0.0779], ["P", "32g", 0.1783, 0.0454, 0.9648]], "relaxed_in": "r²SCAN", "starting_structure": "a calculated one from the Materials Project"}, "ground_state": {"method": "r²SCAN", "program": "dft", "energy_above_hull_meV_per_atom": 0, "magnetic_order": "none"}, "run_times": {"this_property": ["r²SCAN single point with band energies, 7 runs (64 atoms, 2×2×2 k-mesh): from 8 s (bands at 2 k-points) to 4.7 min (bands at 320 k-points) on 16 vCPUs (AMD EPYC), summing to 13 min.", "BoltzTraP2, band interpolation and Boltzmann transport (64 atoms, 20 bands, 518 irreducible k-points): 7 s on 4 vCPUs (AMD EPYC).", "Together these used 3.4 vCPU-hours."]}}